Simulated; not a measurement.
{"formula": "Hf2Pd9Zn", "space_group": "P4/mmm", "property": "optical response and colour of a metal", "method": {"name": "r²SCAN", "program": "dft", "known_error": "In our tests on 21 metals, its reflectance near 633 nm missed the measured one by 4 percentage points in the median, but by 19 to 28 in copper, TiN and AuAl₂, and in an earlier test by 38 in VN."}, "notes": ["The spectrum is that of independent particles, without local fields or spin–orbit coupling. The free electrons' damping isn't calculated, but taken as 0.1 eV. The transitions between bands are smeared by 0.1 eV, and their lifetimes, which would smooth peaks and dips, are left out.", "A reflectance is a flat surface's at normal incidence, and the colour is that of its mirror reflection in daylight. They and ε are means over polarisations. The film is free-standing and has that mean ε, and the sunlight is AM1.5G. The sphere is far smaller than the wavelength, and a value for a range is a mean over photon energy.", "The lowest plasmon is taken as the first energy at which ε₁ rises through zero with an ε₂ under 2, or under 5 if that zero is sharp. The strongest peak of energy loss can lie far higher. Over 8 eV ε₁ often grazes zero, so the plasmon can be many eV wide, and another zero could have counted. Its energy hasn't been tested against measurement."], "values": {"unscreened_plasma_energy_of_free_electrons_eV": 3.81, "least_unscreened_plasma_energy_over_polarisations_eV": 2.79, "polarisation_of_plasmon_and_onset": "across c", "lowest_plasmon_eV": 9.47, "interband_onset_eV": null, "reflectance_percent": {"450 nm": 62, "550 nm": 59, "633 nm": 57, "650 nm": 56}, "permittivity_at_633_nm": {"ε1": 19, "ε2": 33}, "interband_ε2": {"0.5 eV": 27, "0.75 eV": 24, "1 eV": 11, "1.25 eV": 10, "1.5 eV": 15, "2 eV": 34, "3 eV": 18, "5 eV": 7.7}, "colour_CIELAB": {"L*": 81, "a*": -1, "b*": -3, "C*": 3}, "sunlight_absorbed_by_an_opaque_piece_percent": 45, "daylight_through_a_10_nm_film_percent": 12, "width_of_hyperbolic_range_eV": 0.0, "absorption_of_a_small_sphere_in_water_um2_per_um3": {"400 to 700 nm": 8.9, "700 to 1350 nm": 3.8}, "mean_interband_ε2_from_800_to_2500_nm": 16}, "structure": {"cell": {"a": 3.969, "c": 11.736}, "sites": [["Hf", "2g", 0, 0, 0.3256], ["Pd", "1c", 0.5, 0.5, 0], ["Pd", "2e", 0, 0.5, 0.5], ["Pd", "2h", 0.5, 0.5, 0.3328], ["Pd", "4i", 0, 0.5, 0.164], ["Zn", "1a", 0, 0, 0]], "relaxed_in": "r²SCAN", "starting_structure": "a calculated one from the Alexandria database"}, "ground_state": {"method": "r²SCAN", "program": "dft", "energy_above_hull_meV_per_atom": 5, "magnetic_order": "none"}, "notes_on_the_results": {"notes": ["The free electrons' plasma energy is 3.81 eV (4.2 across c and 2.8 along c). The plasmon is given for light polarised across c, where the crystal conducts best. That polarisation's ε₁ first rises through zero at 0.93 eV, but with an ε₂ of 11 that is too damped to count as a plasmon. The lowest zero that is sharp, or has little loss, is the plasmon at 9.47 eV.", "Up to 8 eV, the mean ε₂ of the transitions between bands has a local peak of 34 at 2.2 eV. For light polarised across c, the ε₂ of the transitions between bands is already over 1 at 0.3 eV, the lowest energy that is looked at, so no onset is given. A clear window, in which it stays under 1 just above the plasmon, is looked for only where the plasmon lies under 5 eV.", "Between 0.5 and 5 eV, a small sphere of it in water absorbs with its most prominent peak at 0.96 eV, where its cross-section for each volume is 7.0 μm² per μm³ and ε is 1.6 + 11i for the polarisation that absorbs most. By 5 eV that cross-section has risen further, to 70. The sphere's plasmon needs ε₁ near −3.5 and a small ε₂.", "From 0.45 eV to 0.72 eV, ε₁ is negative for one polarisation and positive for another, and that is the widest of several such stretches. But to count as hyperbolic it has to be larger in size than ε₂ in both, and no such range is 0.05 eV wide. Within that stretch it comes nearest at 0.56 eV, where ε is −45 + 28i across c and 22 + 47i along c."]}, "run_times": {"this_property": ["r²SCAN single point with independent-particle optics (12 atoms, 324 k-points, 162-point k-mesh for the optics, 226 bands, k·p interpolation between the k-points): 3.8 min on 4 vCPUs (AMD EPYC)."]}}